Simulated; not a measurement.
{"formula": "Au3Zn", "space_group": "Cmce", "property": "orbital make-up of the electronic states", "method": {"name": "r²SCAN, with Löwdin's projections of the states", "program": "our DFT code", "known_error": "In our tests on 61 crystals, our DFT code and VASP agreed within 0.05 eV on a centre and 1 point on a share nine times in ten, but another choice of orbitals often changes a share by 10 to 60% of itself, and typically moves a centre by 0.1 eV, or by 0.3 for an early metal's d and 0.7 for a metal's p."}, "notes": ["Our DFT code projects the states on free atoms' orbitals, made orthogonal by Löwdin's method, and our own script averages over energy, so counts and shares are approximate.", "A shell's centre is the mean energy of the middle 80% of its filled states, over all its element's atoms, and its marks are the means around their 10% and 90% points. Its count includes its share of the bonds, so a formally empty shell has one too.", "In our tests against measurement (in arXiv:1505.05245 and arXiv:2007.11150), r²SCAN put the d states of Zn and Cd 1.6 to 3.2 eV too high.", "Energies are from the Fermi level, and states are counted down to −12 eV, or −17 for Zn 3d. A shell may have gaps between its marks, so its centre is a mean and needn't be a level. Weight in a distant band can pull a mark far out, and the centre too.", "Densities of states are of both spins, and are converged to about 5%, except beside narrow peaks and in dips. Those at the Fermi level are averaged over about 0.1 eV, so beside a steep edge they take in its tail.", "These states are calculated without spin–orbit coupling, which would split Au 5d."], "caution": "Some of these results are doubtful; see the notes after them.", "structure": {"cell": {"a": 16.634, "b": 5.657, "c": 5.652}, "sites": [["Au", "8d", 0.1189, 0, 0], ["Au", "8e", 0.25, 0.2514, 0.25], ["Au", "8f", 0, 0.1794, 0.3204], ["Zn", "8d", 0.3632, 0, 0]], "relaxed_in": "r²SCAN", "starting_structure": "a measured one from the Crystallography Open Database"}, "values": {"filled_shells": {"Au 5d": {"electrons_per_atom": 9.8, "centre_eV": -4.75, "lower_mark_eV": -6.8, "upper_mark_eV": -2.9}, "Zn 3d": {"electrons_per_atom": 10.0, "centre_eV": -7.78, "lower_mark_eV": -8.1, "upper_mark_eV": -6.6}}, "states_at_the_fermi_level_per_eV_per_atom": 0.19, "mean_states_per_eV_per_atom_in_ranges_from_the_fermi_level": {"−1.5 to 0 eV": 0.26, "−0.3 to 0 eV": 0.21, "0 to 0.3 eV": 0.2, "0 to 1.5 eV": 0.25}, "shares_at_the_fermi_level_percent": {"Au 5d": 21, "the rest": 79}, "states_at_the_fermi_level_per_eV_per_atom_of_its_element": {"Au 5d": 0.053, "Zn 3d": 0.003}}, "ground_state": {"method": "r²SCAN", "program": "our DFT code", "energy_above_hull_meV_per_atom": 0, "magnetic_order": "none"}, "notes_on_the_results": {"notes": ["Within 1.5 eV of the Fermi level the density of states, per eV and atom and averaged over about 0.1 eV, is highest (0.29) at −1.10 eV. Within 1.5 eV of the Fermi level it is lowest (0.19) at +0.10 eV.", "The rest of the states lies in shells that aren't named, such as most elements' outer s, or in no orbital, as between the atoms. At the Fermi level it is so large that the named shells are a poor description. Most metals' empty p shells aren't projected on, so their neighbours' counts and shares take in part of that weight."]}, "run_times": {"this_property": ["Our DFT code, r²SCAN single point with density of states (16 atoms, 7×7×7 k-mesh, 12×12×12 k-mesh for the density of states): 62 s on 16 vCPUs (AMD EPYC)."]}}